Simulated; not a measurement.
{"formula": "H3PO4", "space_group": "P2_1/c", "property": "relaxed structure and formation energy", "method": {"name": "r²SCAN+rVV10", "program": "dft", "known_error": "On molecular and organic crystals with hydrogen in our tests, none with a Hubbard U, it put 14 formation energies 0.1 eV per atom below their measured enthalpies, and made volumes 5% too small, on average. Its competing phases and elements may have used any of our builds. Put on one zero, their energies agreed within 0.13 meV per atom in nine of ten, but about one magnetic run in fifty ended in another state."}, "notes": ["A learned potential took the relaxation's first steps, and DFT finished it. No distortion of lower symmetry was looked for, except any that an order of spins or orbitals brings, so the crystal may be unstable against one.", "The hull is built from a list of measured and predicted phases of these elements, in the same method. Most of those were relaxed by a learned potential and then loosely by DFT, which in a few left the potential's cell as it was.", "The formation energy leaves out zero-point energy, which matters with so much hydrogen.", "The cohesive energy is relative to free atoms, and not to free molecules.", "A label such as H1 counts that element's sites, in the structure's order.", "Another structure of this formula may hold other molecules, as an isomer does, and then isn't a form of the same compound.", "The relaxed crystal is itself among the listed phases, one from the Materials Project.", "In a crystal of molecules, the gap in r²SCAN+rVV10 was typically 35 to 45% narrower than by G₀W₀ in our tests."], "values": {"formation_energy_eV_per_atom": -1.641, "energy_above_hull_meV_per_atom": 0, "cohesive_energy_eV_per_atom": 4.38, "band_gap_eV": 6.66, "gap_is_direct": true, "least_direct_gap_eV": 6.66, "density_g_per_cm3": 2.15, "volume_Å3_per_atom": 9.44, "magnetic_order": "none", "dimensions_of_bonding": 0, "is_polar": false, "nearest_neighbours_Å": {"H–O": 0.98, "P–O": 1.5}, "neighbours": {"H1 and H3": "1 O at 1.01 to 1.02 Å, facing 1 O at 1.52 to 1.53 Å (O–H···O 173 to 175°)", "H2": "1 O at 0.98 Å, facing 1 O at 1.84 Å (O–H···O 154°)", "P": "4 O (1 at 1.50, 1 at 1.55 and 2 at 1.56 Å)", "O1, O3 and O4": "1 H at 0.98 to 1.02 Å and 1 P at 1.55 to 1.56 Å", "O2": "1 P at 1.50 Å"}, "lowest_mixture_of_other_formulas": [{"formula": "(H3PO4)2·H2O", "space_group": "P2_1/c", "share_of_atoms": 0.792, "formation_energy_eV_per_atom": -1.559, "structure_is_from": "the Materials Project"}, {"formula": "HPO3", "space_group": "Pbcm", "share_of_atoms": 0.208, "formation_energy_eV_per_atom": -1.918, "structure_is_from": "our own calculations"}], "energy_above_that_mixture_meV_per_atom": -7}, "measured": ["Measured: cohesive energy 3243.3 kJ/mol (enthalpy of atomisation at 298 K).", "Measured: cohesive energy 3243.3 kJ/mol (enthalpy of atomisation at 298.15 K).", "Measured: cohesive energy 3243.3 kJ/mol (298 K).", "Measured: density 2 g/cm³ (flotation).", "Measured: density 2 g/cm³ (monoclinic, single crystal, 298 K, X-ray lattice constants).", "Measured: formation enthalpy -1279 kJ/mol, or -1.657 eV/atom (single crystal, 298.15 K, relative to white phosphorus).", "Measured: formation enthalpy -1279 kJ/mol (monoclinic).", "Measured: formation enthalpy -1279 kJ/mol (298.15 K).", "Measured: volume 10.06 Å³/atom (295 K, diffraction).", "Measured: volume 9.01 Å³/atom (295 K, diffraction)."], "structure": {"cell": {"a": 5.626, "b": 4.752, "c": 11.34, "beta": 94.64}, "sites": [["H", "4e", 0.0297, 0.1471, 0.3235], ["H", "4e", 0.226, 0.0607, 0.962], ["H", "4e", 0.355, 0.0174, 0.6731], ["P", "4e", 0.2936, 0.6857, 0.8628], ["O", "4e", 0.1841, 0.113, 0.3747], ["O", "4e", 0.2098, 0.6799, 0.2467], ["O", "4e", 0.2231, 0.6442, 0.4722], ["O", "4e", 0.4321, 0.155, 0.6196]], "relaxed_in": "r²SCAN+rVV10", "before_relaxation": {"source": "a calculated one from the Materials Project", "space_group": "P2_1/c", "cell": {"a": 5.748, "b": 4.732, "c": 11.495, "beta": 95.8}, "sites": [["H", "4e", 0.0158, 0.1349, 0.3232], ["H", "4e", 0.2243, 0.0757, 0.9522], ["H", "4e", 0.3652, 0.0075, 0.6711], ["P", "4e", 0.2914, 0.6886, 0.8609], ["O", "4e", 0.1715, 0.1027, 0.3732], ["O", "4e", 0.2171, 0.6781, 0.2443], ["O", "4e", 0.2274, 0.6299, 0.4655], ["O", "4e", 0.4427, 0.1413, 0.618]]}}, "notes_on_the_results": {"notes": ["The strongest bonds, judged by their lengths, form separate H₃PO₄ groups, and the shortest contact between those is H–O at 1.52 Å. Between atoms other than H it is O–O at 2.53 Å.", "The formation energy is relative to H₂ molecules, black P (measured enthalpies usually start from red P or else from white P, which lies higher) and O₂ molecules.", "Another structure of this formula, one from the Materials Project in space group P2_1/c too but with its atoms arranged differently, lies 6 meV per atom above the crystal.", "No moments survive from a start with parallel spins.", "The band gap is direct, at Γ."]}, "run_times": {"relaxation_and_ground_state": ["The learned potential PET-MAD, first guess at the structure, which DFT may not use (32 atoms): 15 s on 4 vCPUs (Intel Xeon).", "r²SCAN+rVV10 single point (32 atoms, 32 k-points, spin-polarised): 7 s on 16 vCPUs (AMD EPYC).", "r²SCAN+rVV10 relaxation, 2 runs (32 atoms): 10 s (32 k-points, 12 steps) and 21 s (128 k-points, 2 steps) on 16 vCPUs (AMD EPYC).", "r²SCAN+rVV10 single point with band energies, 2 runs (32 atoms, 32 k-points): 4 s (bands at 5 k-points) and 8 s (bands at 92 k-points) on 16 vCPUs (AMD EPYC).", "Together these used 14 vCPU-minutes."]}}